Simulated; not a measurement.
{"formula": "AgHfF6", "space_group": "Fm-3m", "property": "infrared spectrum", "method": {"name": "r²SCAN, from the harmonic vibrations at Γ and the Born charges, with those charges from Berry phases, and with the electronic permittivity in HSE06", "program": "dft", "known_error": "In our tests of r²SCAN on 200 measured infrared and Raman lines of 41 crystals, half of the frequencies were within 1.6% and nine in ten within 7%, soft ones worst, but no intensity was compared with a measurement; none of those tests was on a magnet."}, "notes": ["In our tests HSE06's electronic permittivity was 5% below the measured one in MnO, and 7 to 25% below PBEsol+U's in four oxides.", "By symmetry, the optical modes are A1g + Eg + T2g, seen in Raman spectra alone; 3T1u, seen in infrared spectra alone; and T1g + T2u, seen in neither.", "Only a few kinds of bond are examined in naming a mode's motion, so it may also stretch others.", "The magnetic order has less symmetry than the atoms, and the modes are averaged over its domains, so any splitting that it causes is left out.", "The lines are at their harmonic, transverse frequencies, and a negative one is imaginary. Stability away from Γ wasn't calculated. Intensities are areas, averaged over directions and for a mole of the formula as it's written. A relative one has the largest as 100, and is null where symmetry forbids the line. Only the main shares of the kinetic energy are given.", "The values leave out spin–orbit coupling.", "The remaining notes are on the crystal's structure and ground state.", "r²SCAN can choose the wrong magnetic order, or give one to a crystal that really has none."], "caution": "Some of these results are doubtful; see the notes after them.", "structure": {"cell": {"a": 8.409}, "sites": [["Ag", "4a", 0, 0, 0], ["Hf", "4b", 0.5, 0.5, 0.5], ["F", "24e", 0.2621, 0, 0]], "relaxed_in": "r²SCAN", "starting_structure": "a calculated one from the Open Quantum Materials Database"}, "values": {"infrared_active_lines": 3, "strongest_line_cm-1": null, "as_calculated_for_the_unstable_structure": {"strongest_line_cm-1": 486, "its_intensity_km_per_mol": 2571, "total_intensity_km_per_mol": 3065, "highest_polar_longitudinal_frequency_cm-1": 618, "lines": [{"frequency_cm-1": -37, "symmetry": "T1g", "relative_intensity": null, "raman_active": false, "kinetic_energy": "F 100%"}, {"frequency_cm-1": 117, "symmetry": "T2u", "relative_intensity": null, "raman_active": false, "kinetic_energy": "F 100%"}, {"frequency_cm-1": 158, "symmetry": "T1u", "relative_intensity": 19, "raman_active": false, "kinetic_energy": "F 73%, Ag 24%"}, {"frequency_cm-1": 210, "symmetry": "T1u", "relative_intensity": 0, "raman_active": false, "kinetic_energy": "Ag 48%, Hf 44%"}, {"frequency_cm-1": 218, "symmetry": "T2g", "relative_intensity": null, "raman_active": true, "kinetic_energy": "F 100%"}, {"frequency_cm-1": 471, "symmetry": "Eg", "relative_intensity": null, "raman_active": true, "kinetic_energy": "F 100%", "motion": "stretches Hf–F"}, {"frequency_cm-1": 486, "symmetry": "T1u", "relative_intensity": 100, "raman_active": false, "kinetic_energy": "F 90%", "motion": "stretches Hf–F"}, {"frequency_cm-1": 655, "symmetry": "A1g", "relative_intensity": null, "raman_active": true, "kinetic_energy": "F 100%", "motion": "stretches Hf–F"}]}}, "ground_state": {"method": "r²SCAN", "program": "dft", "energy_above_hull_meV_per_atom": 82, "magnetic_order": "ferromagnetic", "kind_of_order_is_decided_in_this_method": false}, "notes_on_the_results": {"notes": ["No line or strength counts as a value, since the structure is unstable.", "The Born charges, as means over directions and each element's atoms, are 2.57 for Ag, 5.15 for Hf and −1.29 for F. A line's dipole needn't follow from the mean Born charges, since their principal values run from −2.70 to −0.58 for F. A flat surface's strongest phonon polariton, at which the permittivity is −1, lies at 578 cm⁻¹.", "An imaginary frequency means that in r²SCAN the crystal would distort along that vibration. Moving the atoms along the vibration at 37i cm⁻¹ would lower the space group to I4/m, R-3 or C2/m, or further, depending on how its components are combined.", "The remaining notes are on the crystal's structure and ground state.", "Another structure of this formula, one built by analogy with a form of AgTiF₆, in space group P-1, lies 14 meV per atom below the crystal.", "The magnetic order is undecided, since the lowest states are too close to rank with confidence.", "A distortion to a lower symmetry strains the crystal by up to 2.8% and shifts atoms by up to 0.08 Å, which is averaged out in the structure that is given.", "Without a U, the gap in r²SCAN of a compound with moments on an open d shell can be several times too narrow."]}, "run_times": {"this_property": ["r²SCAN finite-difference Γ-point phonons with their ground state (8 atoms, 7×7×7 k-mesh, spin-polarised): 2.1 min on 16 vCPUs (Intel Xeon).", "r²SCAN single point with Berry-phase polarisation, 9 runs (8 atoms, 7×7×7 k-mesh, spin-polarised): 24 to 47 s each on 4 vCPUs (Intel Xeon), summing to 5.8 min.", "r²SCAN single point with Berry-phase polarisation, 2 runs (8 atoms, 7×7×7 k-mesh, spin-polarised): 24 to 35 s each on 16 vCPUs (Intel Xeon).", "HSE06 single point (8 atoms, 75 k-points, spin-polarised): 37 s on 16 vCPUs (Intel Xeon).", "HSE06 DFPT permittivity and Born charges with their ground state (8 atoms, 75 k-points, further k-points of its own for the field's response, spin-polarised): 6.5 min on 32 vCPUs (Intel Xeon).", "Together these used 4.8 vCPU-hours."]}}